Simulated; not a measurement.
{"property": "core-level binding energies and their shifts (XPS)", "surface": "Ru(0001), with a quarter layer of O in hcp hollows (2×2)", "species": "triazole (1,2,4-triazole), adsorbed whole. 1 of its N is bonded to 1 Ru of the surface. It donates 1 hydrogen bond.", "structure_from": "r²SCAN+rVV10 in our DFT code relaxed it, after a search with a learned potential. It's the lowest structure found in which the adsorbate stays whole, and its reactions, which may lead lower, weren't searched for. In that functional it lies at -1.80 eV from the clean slab and the free adsorbate.", "series": ["Core levels after adsorption of aromatic rings on Ru(0001), with a quarter layer of O in hcp hollows (2×2), changing the ring", "Core levels after adsorption of triazole on metals with adsorbed O, changing the metal, with its usual cover of O", "Core levels after adsorption of triazole on the metals, nitrides and oxides that meet in selective deposition, changing the surface", "Core levels after adsorption of triazole on Ru(0001), changing how the surface is ended"], "slab": "The slab was cut from the bulk crystal, with 4 atomic layers. The lowest 2 are held at the bulk's places. Here its cell has 64 Ru, 4 O, 2 C, 3 N and 3 H in all, on 1.01 nm², which makes 0.99 of the added species per nm².", "definition": "A binding energy is the energy that takes one electron out of that atom's core shell, with the other electrons relaxed and the nuclei held, as in the main line of an X-ray photoelectron spectrum (XPS). It counts from the Fermi level. For a shift from a gas, the clean face's work function is added. A shift is this line less the other, so that a positive one is a higher binding energy. Its initial-state part is the change in the depth of the shell's Kohn–Sham level without a hole, and its final-state part is the rest, which is negative where the hole is better screened. Satellites, multiplets and vibrations are left out.", "method": "Plane-wave PAW DFT in VASP 6.6.1, in r²SCAN, RPBE and PBEsol, all on that one structure, with a cutoff of 450 eV, real-space projectors, Gaussian smearing of 0.15 eV, a shifted 3×3 mesh, and the Coulomb kernel cut off across the vacuum. The PAW files are Ru, O, C, N_GW and H. Each energy is the difference of two self-consistent total energies, with and without the hole (ΔSCF). The hole is spherical and has no spin, and the rest of the core is frozen. The runs have no spin. The electron goes to the Fermi level. Our own classical correction, for a charge and its mirror image with the calculated dipole, takes out the repulsion of the hole's periodic images. Charges are Bader's, from critic2, and count the hole's own. They're only a rough guide to a shift, since a hole makes its atom's basin swell, and the border between two atoms of one element moves easily. So a species' gain of Bader electrons overstates what the hole draws from the slab, most of all where its atom is bonded to the surface. A bond here is a distance within about 0.4 Å of the sum of two covalent radii.", "scale": "The calculation gives only differences, so each functional is made to match one measured line of each element, which no shift depends on: N 1s at 405.52 eV in NH3 gas (as given by Jana and Herbert, 2023); C 1s at 290.84 eV in CH4 gas (as given by Wang and Chong, 2025); Ru 3d5/2 at 280 eV from the Fermi level in ruthenium (as given by the X-Ray Data Booklet).", "known_errors": "Our lab check was on faces of metals, clean and with atoms or small molecules. r²SCAN missed 19 measured shifts of the substrate's own top atoms by 0.07 eV on average, or 20% of their mean size (RPBE by 0.06 eV and PBEsol by 0.06 eV), and by 0.1 at most, and had the right sign in 15 of the 15 of 0.2 eV or more. It missed 34 binding energies by 0.20 eV on average, or 0.05% (RPBE by 0.26 eV and PBEsol by 0.27 eV), and by 0.7 at most. In a change of those from one species or surface to another it missed by 0.29 eV, or 23% of the changes' mean size. That met our own marks. It had no case like this one, with such a species on this sort of substrate, so these values' errors may be larger. On the molecules by which we chose the PAW files, r²SCAN's shifts differed on average from those of all-electron PySCF, whose whole core relaxes, by 0.04 eV for N (1%; 8 molecules; 0.02 eV in the final-state part alone), 0.05 eV for C (1%; 10 molecules; 0.03 eV in the final-state part alone) and 0.34 eV for Ru (5%; 3 molecules; 0.07 eV in the final-state part alone). In tests on Al, Cu or Ru, a line moved by 0.02 eV on average and 0.07 at most with the holes twice as far apart, at the same coverage (6 holes, in PBEsol); by 0.01 eV on average and 0.02 at most with a finer k-mesh (6 holes, in PBEsol); by 0.04 eV on average and 0.14 at most with a cutoff of 600 eV and exact projectors (6 holes, in r²SCAN). At the top of a tall species the holes' distance moved one by 0.11 eV. No thicker slab of a metal was tested. No shift of a surface species from a free molecule was checked against measurements, and such a one also has the error of the face's vacuum level. The lines are for this coverage, and include the field of the species in the other cells. In three PBEsol tests outside metals, a quarter of the coverage moved a line by 0.14 to 0.37 eV, or 14 to 27% of the species' change to the vacuum level. A line also depends on its structure: bonds 0.02 Å shorter moved one molecule's Hf 4f by 0.22 eV.", "substrate": {"about": "Its own lines are of a hole in a supercell of 96 atoms of the bulk crystal, at the slab's calculated lattice. The scales' crystals have lattices of their own, so even a pure metal's line can differ a little from the one that sets its scale.", "binding_energy_eV": {"Ru 3d5/2": {"r²SCAN": 279.99, "RPBE": 280.0, "PBEsol": 279.99}}, "clean_face's_work_function_eV": {"r²SCAN": 5.21, "RPBE": 5.02, "PBEsol": 5.3}, "work_function_with_the_species_in_r²SCAN_eV": 4.72}, "lines": [{"line": "N 1s", "atom": "N1", "which_is": "N in triazole, bonded to C and N, and to Ru of the surface", "atoms_like_it_with_itself": 1, "bond_lengths_ang": {"C": [1.34], "N": [1.35], "surface Ru": [2.14]}, "height_over_the_clean_face's_outermost_heavy_atom_ang": 1.0, "binding_energy_eV": {"r²SCAN": 400.08, "RPBE": 400.03, "PBEsol": 400.16}, "shifts": [{"from": "free triazole's N bonded to C and N", "eV": {"r²SCAN": -0.51, "RPBE": -0.65, "PBEsol": -0.45}, "initial-state_part_in_r²SCAN_eV": 2.26, "final-state_part_in_r²SCAN_eV": -2.77}], "in_r²SCAN": {"bader_charge_without_and_with_the_hole_e": [-0.77, -0.82], "species'_gain_of_bader_electrons_with_the_hole": 0.6, "correction_for_the_hole's_images_already_included_eV": -0.04}}, {"line": "C 1s", "atom": "C2", "which_is": "C in triazole, bonded to H and 2 N", "atoms_like_it_with_itself": 1, "bond_lengths_ang": {"H": [1.08], "N": [1.34, 1.34]}, "height_over_the_clean_face's_outermost_heavy_atom_ang": 1.9, "binding_energy_eV": {"r²SCAN": 285.56, "RPBE": 285.47, "PBEsol": 285.52}, "shifts": [{"from": "free triazole's C bonded to H and 2 N (the one at 292.12 eV in r²SCAN, 1.32 and 1.36 Å from its heavy neighbours)", "eV": {"r²SCAN": -1.35, "RPBE": -1.48, "PBEsol": -1.33}, "initial-state_part_in_r²SCAN_eV": 1.45, "final-state_part_in_r²SCAN_eV": -2.8}], "in_r²SCAN": {"bader_charge_without_and_with_the_hole_e": [1.06, -0.23], "species'_gain_of_bader_electrons_with_the_hole": 0.64, "correction_for_the_hole's_images_already_included_eV": -0.04}}, {"line": "C 1s", "atom": "C3", "which_is": "C in triazole, bonded to H and 2 N", "atoms_like_it_with_itself": 1, "bond_lengths_ang": {"H": [1.08], "N": [1.32, 1.33]}, "height_over_the_clean_face's_outermost_heavy_atom_ang": 3.1, "binding_energy_eV": {"r²SCAN": 286.12, "RPBE": 286.03, "PBEsol": 286.07}, "shifts": [{"from": "free triazole's C bonded to H and 2 N (the one at 292.76 eV in r²SCAN, 1.32 and 1.34 Å from its heavy neighbours)", "eV": {"r²SCAN": -1.43, "RPBE": -1.54, "PBEsol": -1.4}, "initial-state_part_in_r²SCAN_eV": 1.16, "final-state_part_in_r²SCAN_eV": -2.59}], "in_r²SCAN": {"bader_charge_without_and_with_the_hole_e": [1.14, -0.24], "species'_gain_of_bader_electrons_with_the_hole": 0.69, "correction_for_the_hole's_images_already_included_eV": -0.06}}, {"line": "N 1s", "atom": "N4", "which_is": "N in triazole, bonded to H, C and N", "atoms_like_it_with_itself": 1, "bond_lengths_ang": {"H": [1.03], "C": [1.33], "N": [1.35]}, "hydrogen_bonds": ["donated to O, 1.75 Å from the H"], "height_over_the_clean_face's_outermost_heavy_atom_ang": 1.8, "binding_energy_eV": {"r²SCAN": 400.83, "RPBE": 400.76, "PBEsol": 400.81}, "shifts": [{"from": "free triazole's N bonded to H, C and N", "eV": {"r²SCAN": -1.6, "RPBE": -1.74, "PBEsol": -1.6}, "initial-state_part_in_r²SCAN_eV": 0.96, "final-state_part_in_r²SCAN_eV": -2.56}], "in_r²SCAN": {"bader_charge_without_and_with_the_hole_e": [-0.92, -0.97], "species'_gain_of_bader_electrons_with_the_hole": 0.59, "correction_for_the_hole's_images_already_included_eV": -0.04}}, {"line": "N 1s", "atom": "N5", "which_is": "N in triazole, bonded to 2 C", "atoms_like_it_with_itself": 1, "bond_lengths_ang": {"C": [1.32, 1.34]}, "height_over_the_clean_face's_outermost_heavy_atom_ang": 3.1, "binding_energy_eV": {"r²SCAN": 398.83, "RPBE": 398.79, "PBEsol": 398.82}, "shifts": [{"from": "free triazole's N bonded to 2 C", "eV": {"r²SCAN": -0.97, "RPBE": -1.09, "PBEsol": -0.99}, "initial-state_part_in_r²SCAN_eV": 1.16, "final-state_part_in_r²SCAN_eV": -2.13}], "in_r²SCAN": {"bader_charge_without_and_with_the_hole_e": [-1.24, -1.15], "species'_gain_of_bader_electrons_with_the_hole": 0.55, "correction_for_the_hole's_images_already_included_eV": -0.12}}, {"line": "Ru 3d5/2", "atom": "Ru6", "which_is": "surface Ru bonded to 9 Ru, and to N of the species", "atoms_like_it_with_itself": 1, "bond_lengths_ang": {"Ru": "2.60 to 2.72", "species N": [2.14]}, "height_over_the_clean_face's_outermost_heavy_atom_ang": -1.2, "binding_energy_eV": {"r²SCAN": 279.73, "RPBE": 279.75, "PBEsol": 279.78}, "shifts": [{"from": "the substrate's own line", "eV": {"r²SCAN": -0.26, "RPBE": -0.24, "PBEsol": -0.22}, "initial-state_part_in_r²SCAN_eV": -0.25, "final-state_part_in_r²SCAN_eV": -0.01}], "in_r²SCAN": {"bader_charge_without_and_with_the_hole_e": [0.15, -0.15], "correction_for_the_hole's_images_already_included_eV": 0.0}}], "agreement_of_the_functionals": {"shifts_whose_sign_they_agree_on": 6, "shifts_whose_sign_they_disagree_on": 0, "their_mean_span": "0.13 eV, or 13% of the shifts' mean size"}, "clean_face's_top_atoms'_binding_energies_in_r²SCAN_eV": ["Ru bonded to O and 9 Ru, 1.1 Å deep: 280.10", "Ru bonded to 9 Ru, 1.2 Å deep: 279.49", "Ru bonded to 12 Ru, 3.2 Å deep: 280.20"], "structure": {"about": "In Å, with z along the outward normal. The atoms with lines are numbered, and the rest of the species and the slab's nearest atoms follow.", "cell_ang": [[10.788, 0.0, 0.0], [-5.394, 9.343, 0.0], [0.0, 0.0, 22.0]], "atoms": ["N1 0.00 0.00 0.00", "C2 -0.88 0.50 0.87", "C3 0.60 -0.38 2.07", "N4 0.95 -0.56 0.79", "N5 -0.54 0.29 2.16", "Ru6 0.06 -0.03 -2.14", "H -1.77 1.02 0.55", "H 1.20 -0.73 2.89", "H 1.75 -1.02 0.36", "O 2.77 -1.59 -0.95", "Ru 0.06 -1.60 -4.21", "Ru 1.43 0.76 -4.21", "Ru -1.30 0.76 -4.21", "Ru -1.21 -2.42 -2.12", "Ru 1.34 -2.42 -2.14", "Ru -1.37 2.28 -2.14", "Ru 2.77 0.06 -2.14", "Ru 1.50 2.27 -2.12", "Ru -2.65 0.06 -2.14", "O -2.63 -1.59 -1.00", "O 0.07 3.08 -1.00"]}, "run_times": ["the ground state of a slab in VASP, in PBEsol and then RPBE and then r²SCAN (76 atoms): 1,618 s on 16 vCPUs (AMD EPYC).", "a core hole of a slab in VASP, in PBEsol and then RPBE and then r²SCAN, 6 runs (76 atoms): 1,738 to 3,087 s each on 16 vCPUs (AMD EPYC)."]}